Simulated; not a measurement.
{"formula": "SrCrIrP2", "space_group": "I-4m2", "property": "plasma frequency and Fermi velocity", "method": {"name": "r²SCAN", "program": "The DFT code and BoltzTraP2 26.3.1", "known_error": "In our tests on 28 metals, its plasma frequencies missed the measured ones by 13% in the median and were mostly too high, most of all in the magnets Fe and FeSn, at 1.7 and 2.6 times the measured."}, "notes": ["BoltzTraP2 interpolated the bands from 126 irreducible k-points. The sums over the Fermi surface are at 300 K, without spin–orbit coupling. The plasma frequency is Drude's, unscreened. All electrons are taken to have one mean free path λ, which isn't calculated. Correlations that make electrons heavier are left out.", "These are the figures of the magnetic order that is given, and can change much with that order.", "The remaining notes are on the crystal's structure and ground state.", "r²SCAN can give a metal moments that are too large, or that the real one lacks, and can choose the wrong order."], "structure": {"cell": {"a": 3.945, "c": 11.939}, "sites": [["Sr", "2a", 0, 0, 0], ["Cr", "2c", 0, 0.5, 0.25], ["Ir", "2d", 0, 0.5, 0.75], ["P", "4e", 0, 0, 0.3575]], "relaxed_in": "r²SCAN", "starting_structure": "a calculated one from the Alexandria database"}, "values": {"plasma_frequency_eV": 3.24, "rms_fermi_velocity_1e5_m_per_s": 4.67, "resistivity_times_mean_free_path_1e-16_ohm_m2": 22.5, "lowest_plasma_frequency_eV": 2.03, "highest_plasma_frequency_eV": 3.7, "resistivity_times_mean_free_path_along_best_axis_1e-16_ohm_m2": 17.5, "resistivity_times_mean_free_path_along_worst_axis_1e-16_ohm_m2": 52.4}, "ground_state": {"method": "r²SCAN", "program": "dft", "energy_above_hull_meV_per_atom": 0, "magnetic_order": "antiferromagnetic"}, "notes_on_the_results": {"notes": ["The plasma frequency is 3.70 eV in the ab plane and 2.03 along c, with a root mean square of 3.24. On their own k-mesh, these sums have 0.34 states per eV and atom at the Fermi level.", "The resistivity times λ is 17.5 × 10⁻¹⁶ Ω m² in the ab plane and 52.4 along c, with a harmonic mean of 22.5."]}, "run_times": {"this_property": ["r²SCAN single point with band energies, 3 runs (10 atoms, 486 k-points, spin-polarised): from 9 s (bands at 56 k-points) to 36 s (bands at 320 k-points) on 16 vCPUs (AMD EPYC), summing to 66 s.", "BoltzTraP2, band interpolation and Boltzmann transport, 2 runs (10 atoms, 10 bands): 4 s (56 irreducible k-points) and 5 s (126 irreducible k-points) on 4 vCPUs (Intel Xeon).", "Together these used 18 vCPU-minutes."]}}